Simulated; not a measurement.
{"formula": "Mg4GaSn3", "space_group": "Pmm2", "property": "orbital make-up of the electronic states", "method": {"name": "r²SCAN, with Löwdin's projections of the states", "program": "our DFT code", "known_error": "In our tests on 61 crystals, our DFT code and VASP agreed within 0.05 eV on a centre and 1 point on a share nine times in ten, but another choice of orbitals often changes a share by 10 to 60% of itself, and typically moves a centre by 0.1 eV, or by 0.3 for an early metal's d and 0.7 for a metal's p."}, "notes": ["Our DFT code projects the states on free atoms' orbitals, made orthogonal by Löwdin's method, and our own script averages over energy, so counts and shares are approximate.", "A shell's centre is the mean energy of the middle 80% of its filled states, over all its element's atoms, and its marks are the means around their 10% and 90% points. Its count includes its share of the bonds, so a formally empty shell has one too.", "Energies are from the Fermi level, and states are counted down to −17 eV. A shell may have gaps between its marks, so its centre is a mean and needn't be a level. Weight in a distant band can pull a mark far out, and the centre too.", "Densities of states are of both spins, and are converged to about 5%, except beside narrow peaks and in dips. Those at the Fermi level are averaged over about 0.1 eV, so beside a steep edge they take in its tail.", "The rest of the states lies in shells that aren't named, such as most elements' outer s, or in no orbital, as between the atoms. Most metals' empty p shells aren't projected on, so their neighbours' counts and shares take in part of that weight.", "These states are calculated without spin–orbit coupling, which would split Sn 5p.", "The remaining notes are on the crystal's structure and ground state.", "r²SCAN puts grey tin, the reference for Sn, about 0.1 eV per atom too far below white tin, the metal (against the real difference in Mehl et al., arXiv:2010.07168). So a metal's formation energy can be about 0.1 eV too high for each Sn atom, as our fit to measured intermetallics also finds, with a wide scatter. That changes its energy above the hull only where elemental Sn is a competing phase."], "structure": {"cell": {"a": 4.275, "b": 4.37, "c": 10.201}, "sites": [["Mg", "1a", 0, 0, 0], ["Mg", "1b", 0, 0.5, 0.4695], ["Mg", "1c", 0.5, 0, 0.735], ["Mg", "1d", 0.5, 0.5, 0.2397], ["Ga", "1a", 0, 0, 0.2682], ["Sn", "1b", 0, 0.5, 0.7578], ["Sn", "1c", 0.5, 0, 0.4489], ["Sn", "1d", 0.5, 0.5, 0.9582]], "relaxed_in": "r²SCAN", "starting_structure": "a guess, made by putting other elements into a known structure and scaling its cell"}, "values": {"filled_shells": {"Ga 4s": {"electrons_per_atom": 1.5, "centre_eV": -6.27, "lower_mark_eV": -9.5, "upper_mark_eV": -2.1}, "Ga 4p": {"electrons_per_atom": 2.9, "centre_eV": -2.91, "lower_mark_eV": -7.2, "upper_mark_eV": -0.8}, "Sn 5s": {"electrons_per_atom": 1.6, "centre_eV": -7.71, "lower_mark_eV": -10.1, "upper_mark_eV": -3.1}, "Sn 5p": {"electrons_per_atom": 3.5, "centre_eV": -3.09, "lower_mark_eV": -6.6, "upper_mark_eV": -0.9}}, "states_at_the_fermi_level_per_eV_per_atom": 0.35, "mean_states_per_eV_per_atom_in_ranges_from_the_fermi_level": {"−1.5 to 0 eV": 0.28, "−0.3 to 0 eV": 0.29, "0 to 0.3 eV": 0.39, "0 to 1.5 eV": 0.45}, "shares_at_the_fermi_level_percent": {"Sn 5p": 46, "Ga 4p": 14, "Sn 5s": 8, "Ga 4s": 3, "the rest": 29}, "states_at_the_fermi_level_per_eV_per_atom_of_its_element": {"Ga 4s": 0.096, "Ga 4p": 0.38, "Sn 5s": 0.071, "Sn 5p": 0.43}}, "ground_state": {"method": "r²SCAN", "program": "our DFT code", "energy_above_hull_meV_per_atom": 130, "magnetic_order": "none"}, "notes_on_the_results": {"notes": ["Within 1.5 eV of the Fermi level the density of states, per eV and atom and averaged over about 0.1 eV, is highest (0.57) at +1.35 eV. Within 1.5 eV of the Fermi level it is lowest (0.22) at −0.45 eV."]}, "run_times": {"this_property": ["Our DFT code, r²SCAN single point with density of states (8 atoms, 256 k-points, 1,575-point k-mesh for the density of states): 33 s on 16 vCPUs (AMD EPYC)."]}}